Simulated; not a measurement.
{"formula": "CrC6O6", "space_group": "Pnma", "property": "relaxed structure and ground state", "method": {"name": "MS2", "program": "VASP 6.6.1", "in_general": "The crystal is relaxed with density functional theory in VASP, a plane-wave PAW code, using MS2, a meta-GGA functional, with spin. DFT starts from a learned potential's guess (PET-MAD or PET-OMat) where that lies near the starting structure, and from the starting structure too where the guess goes far. A few collinear magnetic orders are tried wherever a moment survives, and the relaxation keeps the starting symmetry unless such an order lowers it. All this is at 0 K, for perfectly ordered crystals, without zero-point energy, spin–orbit coupling, a Hubbard U or long-range dispersion forces. VASP gives the energies, forces and stresses, and our own optimiser moves the atoms and the cell, with the stress corrected for the finite cutoff. In our tests, runs on one structure settled in states up to 0.17 eV per atom apart, and volumes were up to 8% too small."}, "values": {"volume_Å3_per_atom": 16.83, "density_g_per_cm3": 1.67, "formation_energy_eV_per_atom": -0.72, "band_gap_eV": 3.81, "least_direct_gap_eV": 3.81, "magnetic_order": "none"}, "structure": {"cell": {"a": 12.053, "b": 11.269, "c": 6.443}, "sites": [["Cr", "4c", 0.1285, 0.25, 0.0539], ["C", "4c", 0.0424, 0.25, 0.8044], ["C", "4c", 0.2158, 0.25, 0.3016], ["C", "8d", 0.0338, 0.1305, 0.1686], ["C", "8d", 0.2215, 0.1289, 0.9384], ["O", "4c", 0.2681, 0.25, 0.4499], ["O", "4c", 0.4919, 0.25, 0.8458], ["O", "8d", 0.0237, 0.5598, 0.7637], ["O", "8d", 0.2242, 0.5558, 0.3692]], "relaxed_in": "MS2", "starting_structure": "a calculated one from the Materials Project", "before_relaxation": {"space_group": "Pnma", "cell": {"a": 11.506, "b": 10.864, "c": 6.204}, "sites": [["Cr", "4c", 0.1278, 0.25, 0.0609], ["C", "4c", 0.0393, 0.25, 0.804], ["C", "4c", 0.2177, 0.25, 0.3158], ["C", "8d", 0.0295, 0.1273, 0.1773], ["C", "8d", 0.224, 0.1256, 0.9426], ["O", "4c", 0.2726, 0.25, 0.4712], ["O", "4c", 0.4864, 0.25, 0.8535], ["O", "8d", 0.0311, 0.5528, 0.7538], ["O", "8d", 0.2192, 0.5491, 0.3697]]}}, "notes_on_the_results": {"notes": ["Relaxed CrC₆O₆: space group Pnma, 52 atoms in the primitive cell, 16.83 Å³ per atom, 1.67 g/cm³", "Neighbours: Cr has 6 C (4 at 1.91 and 2 at 1.92 Å) [CrC₆ octahedron]. C1, C2, C3 and C4 have 1 O at 1.14 Å and 1 Cr at 1.91 to 1.92 Å (O–C–Cr 179 to 180°). O1, O2, O3 and O4 have 1 C at 1.14 Å.", "The strongest bonds, judged by their lengths, form separate CrC₆O₆ groups, and the shortest contact between those is C–O at 3.37 Å.", "DFT ends in this structure both from the starting structure and from a learned potential's guess.", "Formation energy: −0.720 eV per atom, from antiferromagnetic bcc Cr (space group Im-3m), graphite (space group P6_3/mmc) and O₂ molecules.", "Magnetism: no moments survive from a start with parallel spins.", "Band gap (MS2): 3.81 eV, direct, at Γ."]}, "run_times": {"this_calculation": ["The learned potential PET-OMat, first guess at the structure, which DFT may not use (52 atoms): 15 s on 4 vCPUs (AMD EPYC).", "VASP, MS2 single point, 2 runs (52 atoms, spin-polarised, light settings): 13 min (8 k-points) and 18 min (12 k-points) on 16 vCPUs.", "The learned potential PET-OMat, finite-difference Hessian to precondition DFT's relaxation, 3 runs (52 atoms): 16 to 18 s each on 4 vCPUs (AMD EPYC), summing to 51 s.", "VASP, MS2 relaxation, 2 runs (52 atoms): 36 min (4 k-points, 8 steps) and 1.8 h (8 k-points, 12 steps) on 16 vCPUs (AMD EPYC).", "VASP, MS2 relaxation (52 atoms, 24 k-points, 7 steps): 66 min on 32 vCPUs (AMD EPYC).", "VASP, MS2 single point with band energies (52 atoms, 12 k-points, bands at 43 k-points): 47 min on 16 vCPUs (AMD EPYC).", "Together these used 94 vCPU-hours."]}}